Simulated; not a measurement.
{"material": "Li on β-Ga₂O₃(010)", "family": "contacts to zinc oxide and gallium oxide", "design": {"semiconductor": "beta-Ga2O3", "face": "(010)", "contact": "Li"}, "name": "Li on β-Ga₂O₃(010)", "semiconductor": "beta-Ga2O3", "semiconductor_face": "(010)", "contact": "Li", "contact_structure": "bcc", "contact_space_group": "Im-3m", "spin": "none, so any magnetic order is left out", "terminating_element": null, "segregated_element": null, "method": "Periodic cells of alternating semiconductor and contact, each with two interfaces and its own orientation of the contact, which takes the strain. The learned potential PET-MAD chose each cell's endings and arrangement. The DFT code then relaxed all but the semiconductor's middle in r²SCAN (PAW, 480 eV). A barrier joins r²SCAN's Fermi level to the bulk's HSE06 band edges through the electrostatic potential in that middle. It and the interface energy are means of the cell's two interfaces. The interface energy is against the bulk semiconductor and the strained contact, whose strain energy is the learned potential's, at the chemical potentials given, which are in the middle of any range that is left free, and against the pure element for any added atoms. That with no reservoir has each cell at the potentials that favour it least, of those that the two crystals allow. A relaxation has settled once its forces are under 0.12 eV/Å and the next step promises under 0.03 eV, or once they are under 0.35 eV/Å and two steps have gained under 0.03 eV.", "check_against_measurements": {"summary": "This method failed its comparison with measurements on such contacts. Against published electron barriers of 28 contacts on ZnO and β-Ga₂O₃, it was 0.57 eV off (root mean square), and 0.28 eV too low on average. The difference between two contacts was 0.75 eV off, which is worse than the 0.25 eV of predicting none, as it makes barriers vary with the metal far more than measured ones do. Compounds and interface energies are unchecked. That comparison came before the search was made to favour stoichiometric faces, and a rerun of most of its cases was still worse than predicting none. The calculated gaps of ZnO and β-Ga₂O₃ are only 2.50 and 4.19 eV, against a measured 3.35 (as quoted in Allen's thesis, University of Canterbury, 2008) and 4.88 (as quoted by Mock et al., Physical Review B 96, 245205, 2017), so hole barriers are probably too low. So these values are this method's, and aren't known to be a real contact's.", "properties": {}}, "notes": ["every interface is clean and at 0 K; the search lets the outer 3 to 4 Å of each crystal mix, which for a reactive metal can take up most or all of the contact, as that may be only 11 Å thick", "the search is short and can miss the lowest arrangement, and the barriers have no image lowering or band bending", "the k-mesh is shifted to leave out the zone's centre, so states at a band's very edge aren't sampled; a negative barrier means that the Fermi level lies in the band, and its size is rough", "in choosing the cells, any more or less O than a stoichiometric face has was priced at whichever end of the semiconductor's range of chemical potentials favours it least"], "caution": "Some of these results are doubtful; see the notes after them.", "electron_barrier_eV": -0.11, "hole_barrier_eV": 4.29, "hse06_band_gap_eV": 4.19, "interface_energy_J_per_m2": -3.92, "interface_energy_with_no_reservoir_J_per_m2": -2.71, "values_are": "means over the cells", "cells_without_a_result": 0, "barrier_standard_error_eV": 0.2, "barrier_standard_error_is": "from the difference between a cell's two interfaces", "chemical_potentials_against_the_elements_eV": {"Ga": -2.61, "O": -1.74, "Li": 0.0}, "cells": [{"contact_face": "(110)", "contact_strains_percent": [4.0, -2.8], "area_angstrom2": 69.1, "formula": "Ga61Li48O98", "electron_barrier_eV": -0.07, "hole_barrier_eV": 4.26, "interface_energy_J_per_m2": -4.08, "rough_electron_barriers_at_the_semiconductors_upper_and_lower_faces_from_the_field_in_its_middle_eV": [0.18, -0.32], "k_mesh": [6, 2, 1], "largest_force_eV_per_angstrom": 0.113, "relaxation_settled": true, "thickest_mixed_layer_angstrom": 4.9, "contact_atoms": 48, "contact_atoms_over_3.6_angstrom_from_the_semiconductors": 2, "structure_from_the_learned_potential": {"lattice_angstrom": [[5.808, 0.0, 0.0], [2.884, 11.902, 0.0], [2.442, 3.126, 34.992]], "species": ["Ga", "Ga", "Li", "Li", "Li", "Li", "Li", "O", "Li", "Li", "Li", "O", "Li", "O", "O", "Li", "Li", "Ga", "O", "O", "O", "Li", "Li", "Li", "Li", "Li", "O", "O", "O", "O", "Ga", "O", "Ga", "O", "Ga", "Ga", "O", "O", "Ga", "Ga", "Ga", "O", "O", "O", "O", "Ga", "O", "O", "O", "O", "O", "Ga", "Ga", "O", "Ga", "Ga", "Ga", "Ga", "Ga", "Ga", "O", "O", "O", "O", "O", "O", "Ga", "Ga", "Ga", "Ga", "O", "O", "O", "O", "O", "O", "Ga", "Ga", "Ga", "Ga", "O", "O", "O", "O", "O", "O", "Ga", "Ga", "Ga", "Ga", "O", "O", "O", "O", "O", "O", "Ga", "Ga", "Ga", "Ga", "O", "O", "O", "O", "O", "O", "Ga", "Ga", "Ga", "Ga", "O", "O", "O", "O", "O", "O", "Ga", "Ga", "Ga", "Ga", "O", "O", "O", "O", "O", "O", "Ga", "Ga", "Ga", "Ga", "O", "O", "O", "O", "O", "O", "Ga", "Ga", "Ga", "Ga", "O", "O", "O", "O", "O", "O", "O", "Ga", "Ga", "O", "Ga", "O", "O", "Ga", "O", "O", "O", "Ga", "Ga", "O", "Ga", "Ga", "O", "O", "O", "O", "Li", "Li", "Li", "Li", "Li", "O", "O", "O", "O", "Ga", "Li", "Li", "Li", "Li", "Li", "O", "O", "Li", "Li", "O", "Li", "Li", "Li", "Ga", "Li", "Li", "Li", "Li", "Li", "Li", "Li", "Li", "Li", "Li", "Li", "Li", "Li", "Li", "Li", "Li", "Li"], "cartesian_positions_angstrom": [[6.552, 11.642, -16.739], [5.987, 4.582, -16.244], [5.381, 2.091, -14.99], [5.461, 7.39, -15.19], [2.612, 3.573, -15.166], [5.265, 9.965, -14.595], [1.037, 0.204, -14.151], [5.486, 11.456, -13.519], [7.32, 11.056, -13.691], [3.416, 1.234, -14.027], [7.185, 5.71, -13.546], [5.543, 1.281, -13.339], [4.58, 4.408, -13.792], [5.264, 8.3, -13.556], [3.118, 3.083, -13.47], [1.242, 2.619, -13.047], [7.016, 8.528, -12.659], [4.571, 7.0, -12.488], [5.61, 5.481, -12.478], [2.805, 6.273, -12.398], [8.112, 10.049, -12.28], [4.127, 9.568, -12.267], [5.653, 11.864, -11.796], [5.685, 0.037, -11.898], [2.776, 4.219, -11.967], [4.369, 2.336, -12.152], [1.147, 3.404, -11.252], [4.227, 0.129, -10.695], [1.332, 0.104, -10.686], [4.279, 7.881, -10.81], [5.624, 4.657, -10.801], [6.971, 8.079, -10.717], [2.623, 6.993, -10.657], [4.029, 3.773, -10.649], [7.366, 10.065, -10.55], [1.269, 1.881, -10.252], [5.836, 9.867, -9.287], [5.812, 5.8, -9.35], [5.629, 7.822, -9.294], [4.308, 10.906, -9.156], [4.276, 1.015, -9.11], [2.73, 9.97, -9.104], [2.775, 5.92, -9.188], [2.715, 2.085, -9.051], [5.808, 2.035, -8.937], [3.128, 4.038, -8.994], [4.516, 7.814, -7.733], [7.091, 8.003, -7.739], [4.345, 11.887, -7.606], [1.603, 3.913, -7.66], [4.256, 0.009, -7.587], [5.854, 4.944, -7.67], [2.864, 7.023, -7.645], [4.257, 4.036, -7.537], [7.313, 9.978, -7.56], [1.32, 1.919, -7.456], [4.325, 10.824, -6.07], [4.322, 1.069, -6.058], [2.99, 4.101, -6.016], [5.689, 7.822, -6.078], [2.732, 9.909, -6.1], [5.911, 1.985, -6.036], [5.893, 9.803, -6.157], [2.756, 2.087, -6.1], [2.847, 6.02, -6.116], [5.875, 5.912, -6.116], [5.802, 4.873, -4.557], [2.89, 7.029, -4.557], [7.328, 10.013, -4.557], [1.364, 1.888, -4.557], [4.192, 3.996, -4.557], [4.5, 7.906, -4.557], [1.58, 3.888, -4.557], [7.111, 8.013, -4.557], [4.309, 0.045, -4.557], [4.382, 11.857, -4.557], [4.339, 10.824, -3.038], [4.352, 1.078, -3.038], [2.982, 4.062, -3.038], [5.709, 7.839, -3.038], [2.729, 9.947, -3.038], [5.962, 1.955, -3.038], [5.926, 9.839, -3.038], [2.766, 2.062, -3.038], [2.847, 5.996, -3.038], [5.844, 5.906, -3.038], [5.802, 4.873, -1.519], [2.89, 7.029, -1.519], [7.328, 10.013, -1.519], [1.364, 1.888, -1.519], [4.192, 3.996, -1.519], [4.5, 7.906, -1.519], [1.58, 3.888, -1.519], [7.111, 8.013, -1.519], [4.309, 0.045, -1.519], [4.382, 11.857, -1.519], [4.339, 10.824, 0.0], [4.352, 1.078, 0.0], [2.982, 4.062, 0.0], [5.709, 7.839, 0.0], [2.729, 9.947, 0.0], [5.962, 1.955, 0.0], [5.926, 9.839, 0.0], [2.766, 2.062, 0.0], [2.847, 5.996, 0.0], [5.844, 5.906, 0.0], [5.802, 4.873, 1.519], [2.89, 7.029, 1.519], [7.328, 10.013, 1.519], [1.364, 1.888, 1.519], [4.192, 3.996, 1.519], [4.5, 7.906, 1.519], [1.58, 3.888, 1.519], [7.111, 8.013, 1.519], [4.309, 0.045, 1.519], [4.382, 11.857, 1.519], [4.339, 10.824, 3.038], [4.352, 1.078, 3.038], [2.982, 4.062, 3.038], [5.709, 7.839, 3.038], [2.729, 9.947, 3.038], [5.962, 1.955, 3.038], [5.926, 9.839, 3.038], [2.766, 2.062, 3.038], [2.847, 5.996, 3.038], [5.844, 5.906, 3.038], [5.802, 4.873, 4.557], [2.89, 7.029, 4.557], [7.328, 10.013, 4.557], [1.364, 1.888, 4.557], [4.192, 3.996, 4.557], [4.5, 7.906, 4.557], [1.58, 3.888, 4.557], [7.111, 8.013, 4.557], [4.309, 0.045, 4.557], [4.382, 11.857, 4.557], [4.329, 10.841, 6.09], [4.364, 1.029, 6.097], [2.987, 4.05, 6.001], [5.696, 7.847, 6.022], [2.718, 9.954, 6.122], [5.977, 1.918, 6.14], [5.915, 9.838, 6.144], [2.787, 2.06, 6.1], [2.799, 5.957, 6.047], [5.828, 5.93, 6.102], [4.383, 7.909, 7.535], [1.43, 1.885, 7.58], [7.318, 9.968, 7.625], [1.488, 3.943, 7.588], [2.819, 6.934, 7.558], [7.067, 7.965, 7.658], [4.187, 4.095, 7.6], [5.765, 5.016, 7.693], [4.387, 11.832, 7.7], [4.379, 0.024, 7.685], [2.901, 2.152, 8.889], [2.838, 4.085, 8.92], [5.512, 7.864, 9.01], [5.876, 9.753, 9.166], [4.472, 1.216, 9.088], [4.261, 10.694, 9.144], [2.675, 9.794, 9.208], [2.886, 6.051, 9.182], [6.146, 1.975, 9.296], [5.816, 6.002, 9.3], [2.844, 7.993, 9.855], [7.164, 10.698, 10.255], [2.013, 1.049, 10.169], [4.299, 5.82, 10.395], [1.522, 5.801, 10.404], [4.507, 7.998, 10.761], [2.189, 3.955, 10.726], [4.026, 0.67, 10.787], [4.291, 11.268, 10.942], [6.182, 3.254, 10.872], [5.559, 9.513, 11.195], [3.161, 9.806, 11.391], [3.513, 2.519, 11.378], [5.698, 6.874, 11.702], [8.539, 12.193, 11.689], [7.21, 10.099, 12.129], [1.67, 6.751, 12.082], [5.875, 11.64, 12.09], [2.643, 4.969, 12.308], [4.495, 5.717, 12.555], [3.468, 7.233, 12.224], [7.259, 8.419, 12.913], [6.606, 5.997, 13.649], [5.004, 3.899, 13.169], [1.288, 2.404, 13.514], [1.589, 0.498, 15.6], [7.669, 10.637, 13.921], [4.869, 9.366, 14.867], [2.638, 3.94, 15.386], [5.623, 3.689, 15.783], [4.189, 1.724, 14.372], [1.764, 7.704, 16.008], [4.125, 6.158, 14.378], [4.792, 0.71, 17.112], [4.471, 12.175, 18.568], [2.98, 9.848, 17.147], [7.021, 5.512, 17.494], [4.078, 4.936, 17.894], [2.89, 2.577, 17.825], [5.879, 9.165, 18.231], [4.496, 7.259, 16.84]]}, "structure_relaxed_in_r2scan": {"lattice_angstrom": [[5.808, 0.0, 0.0], [2.884, 11.902, 0.0], [2.494, 3.253, 34.997]], "species": ["Ga", "Ga", "Li", "Li", "Li", "Li", "Li", "O", "Li", "Li", "Li", "O", "Li", "O", "O", "Li", "Li", "Ga", "O", "O", "O", "Li", "Li", "Li", "Li", "Li", "O", "O", "O", "O", "Ga", "O", "Ga", "O", "Ga", "Ga", "O", "O", "Ga", "Ga", "Ga", "O", "O", "O", "O", "Ga", "O", "O", "O", "O", "O", "Ga", "Ga", "O", "Ga", "Ga", "Ga", "Ga", "Ga", "Ga", "O", "O", "O", "O", "O", "O", "Ga", "Ga", "Ga", "Ga", "O", "O", "O", "O", "O", "O", "Ga", "Ga", "Ga", "Ga", "O", "O", "O", "O", "O", "O", "Ga", "Ga", "Ga", "Ga", "O", "O", "O", "O", "O", "O", "Ga", "Ga", "Ga", "Ga", "O", "O", "O", "O", "O", "O", "Ga", "Ga", "Ga", "Ga", "O", "O", "O", "O", "O", "O", "Ga", "Ga", "Ga", "Ga", "O", "O", "O", "O", "O", "O", "Ga", "Ga", "Ga", "Ga", "O", "O", "O", "O", "O", "O", "Ga", "Ga", "Ga", "Ga", "O", "O", "O", "O", "O", "O", "O", "Ga", "Ga", "O", "Ga", "O", "O", "Ga", "O", "O", "O", "Ga", "Ga", "O", "Ga", "Ga", "O", "O", "O", "O", "Li", "Li", "Li", "Li", "Li", "O", "O", "O", "O", "Ga", "Li", "Li", "Li", "Li", "Li", "O", "O", "Li", "Li", "O", "Li", "Li", "Li", "Ga", "Li", "Li", "Li", "Li", "Li", "Li", "Li", "Li", "Li", "Li", "Li", "Li", "Li", "Li", "Li", "Li", "Li"], "cartesian_positions_angstrom": [[6.444, 11.58, -16.727], [6.063, 4.614, -16.195], [5.295, 2.078, -15.028], [5.336, 7.399, -15.202], [2.581, 3.593, -15.175], [5.331, 9.98, -14.766], [0.972, 0.176, -14.286], [5.351, 11.351, -13.484], [7.256, 11.049, -13.684], [3.304, 1.18, -14.1], [7.141, 5.755, -13.615], [5.503, 1.223, -13.384], [4.541, 4.469, -13.869], [5.237, 8.352, -13.577], [3.122, 3.038, -13.499], [1.21, 2.594, -13.138], [7.019, 8.503, -12.706], [4.504, 7.06, -12.529], [5.565, 5.54, -12.509], [2.748, 6.29, -12.406], [8.106, 10.039, -12.306], [4.198, 9.838, -12.698], [5.64, 11.854, -11.796], [5.696, 0.03, -11.935], [2.752, 4.2, -12.024], [4.402, 2.344, -12.277], [1.094, 3.4, -11.317], [4.226, 0.086, -10.694], [1.329, 0.114, -10.678], [4.26, 7.801, -10.771], [5.613, 4.704, -10.852], [6.972, 8.091, -10.68], [2.59, 6.946, -10.654], [4.018, 3.807, -10.667], [7.416, 10.032, -10.567], [1.256, 1.905, -10.284], [5.858, 9.855, -9.232], [5.803, 5.802, -9.339], [5.578, 7.819, -9.328], [4.328, 10.907, -9.176], [4.268, 1.015, -9.141], [2.749, 9.97, -9.09], [2.748, 5.907, -9.145], [2.703, 2.094, -9.051], [5.806, 2.029, -8.94], [3.15, 4.038, -9.012], [4.511, 7.815, -7.709], [7.095, 8.008, -7.652], [4.348, 11.89, -7.606], [1.606, 3.902, -7.603], [4.252, 0.014, -7.598], [5.86, 4.944, -7.68], [2.86, 7.018, -7.633], [4.26, 4.03, -7.529], [7.299, 9.976, -7.587], [1.311, 1.918, -7.473], [4.324, 10.828, -6.089], [4.322, 1.059, -6.081], [2.99, 4.092, -6.044], [5.696, 7.824, -6.115], [2.717, 9.941, -6.086], [5.919, 1.963, -6.018], [5.899, 9.818, -6.113], [2.749, 2.073, -6.07], [2.853, 6.012, -6.091], [5.865, 5.906, -6.104], [5.802, 4.873, -4.557], [2.89, 7.029, -4.557], [7.328, 10.013, -4.557], [1.364, 1.888, -4.557], [4.192, 3.996, -4.557], [4.5, 7.906, -4.557], [1.58, 3.888, -4.557], [7.111, 8.013, -4.557], [4.309, 0.045, -4.557], [4.382, 11.857, -4.557], [4.339, 10.824, -3.038], [4.352, 1.078, -3.038], [2.982, 4.062, -3.038], [5.709, 7.839, -3.038], [2.729, 9.947, -3.038], [5.962, 1.955, -3.038], [5.926, 9.839, -3.038], [2.766, 2.062, -3.038], [2.847, 5.996, -3.038], [5.844, 5.906, -3.038], [5.802, 4.873, -1.519], [2.89, 7.029, -1.519], [7.328, 10.013, -1.519], [1.364, 1.888, -1.519], [4.192, 3.996, -1.519], [4.5, 7.906, -1.519], [1.58, 3.888, -1.519], [7.111, 8.013, -1.519], [4.309, 0.045, -1.519], [4.382, 11.857, -1.519], [4.339, 10.824, 0.0], [4.352, 1.078, 0.0], [2.982, 4.062, 0.0], [5.709, 7.839, 0.0], [2.729, 9.947, 0.0], [5.962, 1.955, 0.0], [5.926, 9.839, 0.0], [2.766, 2.062, 0.0], [2.847, 5.996, 0.0], [5.844, 5.906, 0.0], [5.802, 4.873, 1.519], [2.89, 7.029, 1.519], [7.328, 10.013, 1.519], [1.364, 1.888, 1.519], [4.192, 3.996, 1.519], [4.5, 7.906, 1.519], [1.58, 3.888, 1.519], [7.111, 8.013, 1.519], [4.309, 0.045, 1.519], [4.382, 11.857, 1.519], [4.339, 10.824, 3.038], [4.352, 1.078, 3.038], [2.982, 4.062, 3.038], [5.709, 7.839, 3.038], [2.729, 9.947, 3.038], [5.962, 1.955, 3.038], [5.926, 9.839, 3.038], [2.766, 2.062, 3.038], [2.847, 5.996, 3.038], [5.844, 5.906, 3.038], [5.802, 4.873, 4.557], [2.89, 7.029, 4.557], [7.328, 10.013, 4.557], [1.364, 1.888, 4.557], [4.192, 3.996, 4.557], [4.5, 7.906, 4.557], [1.58, 3.888, 4.557], [7.111, 8.013, 4.557], [4.309, 0.045, 4.557], [4.382, 11.857, 4.557], [4.338, 10.834, 6.108], [4.361, 1.04, 6.103], [2.99, 4.06, 6.052], [5.703, 7.839, 6.05], [2.722, 9.963, 6.069], [5.98, 1.918, 6.11], [5.928, 9.845, 6.079], [2.782, 2.056, 6.046], [2.81, 5.974, 6.044], [5.834, 5.916, 6.083], [4.384, 7.921, 7.503], [1.421, 1.883, 7.592], [7.339, 9.963, 7.612], [1.559, 3.944, 7.6], [2.818, 6.944, 7.585], [7.072, 7.997, 7.58], [4.223, 4.085, 7.539], [5.812, 4.99, 7.697], [4.386, 11.811, 7.686], [4.372, 0.002, 7.643], [2.893, 2.117, 8.85], [2.984, 4.042, 9.013], [5.486, 7.902, 9.003], [5.883, 9.771, 9.154], [4.442, 1.166, 9.081], [4.254, 10.718, 9.186], [2.693, 9.769, 9.145], [2.94, 6.062, 9.184], [6.132, 1.875, 9.226], [5.906, 6.087, 9.202], [2.83, 8.026, 10.022], [7.236, 10.635, 10.315], [1.933, 1.174, 10.223], [4.424, 5.842, 10.332], [1.534, 5.798, 10.36], [4.588, 7.947, 10.74], [2.016, 3.922, 10.685], [4.016, 0.644, 10.777], [4.245, 11.325, 10.947], [5.909, 3.396, 10.645], [5.549, 9.488, 11.248], [3.195, 10.03, 11.859], [3.586, 2.518, 11.423], [5.746, 6.876, 11.804], [8.544, 12.414, 11.683], [7.147, 10.07, 12.15], [1.732, 6.759, 12.049], [5.883, 11.65, 12.086], [2.689, 4.975, 12.204], [4.513, 5.673, 12.499], [3.515, 7.221, 12.206], [7.282, 8.41, 12.945], [6.909, 6.031, 13.758], [5.02, 3.951, 13.291], [1.295, 2.481, 13.347], [1.586, 0.533, 15.537], [7.517, 10.65, 13.98], [4.764, 9.554, 14.823], [2.861, 4.046, 15.283], [5.816, 3.856, 15.79], [4.254, 1.736, 14.327], [1.717, 8.079, 15.895], [4.303, 6.288, 14.311], [4.667, 0.586, 16.995], [4.515, 12.318, 18.512], [3.136, 9.986, 17.24], [7.177, 5.833, 17.354], [4.264, 5.07, 17.9], [2.924, 2.726, 17.816], [5.905, 9.272, 18.158], [4.378, 7.379, 16.675]]}}, {"contact_face": "(110)", "contact_strains_percent": [3.9, -2.6], "area_angstrom2": 69.1, "formula": "Ga57Li48O91", "electron_barrier_eV": -0.14, "hole_barrier_eV": 4.33, "interface_energy_J_per_m2": -3.77, "rough_electron_barriers_at_the_semiconductors_upper_and_lower_faces_from_the_field_in_its_middle_eV": [0.18, -0.46], "k_mesh": [6, 2, 1], "largest_force_eV_per_angstrom": 0.059, "relaxation_settled": true, "thickest_mixed_layer_angstrom": 4.0, "contact_atoms": 48, "contact_atoms_over_3.6_angstrom_from_the_semiconductors": 8, "structure_from_the_learned_potential": {"lattice_angstrom": [[5.808, 0.0, 0.0], [2.884, 11.902, 0.0], [-0.74, -3.55, 33.518]], "species": ["Ga", "Li", "Ga", "Li", "Li", "Li", "Li", "O", "Li", "O", "Li", "Li", "Li", "Li", "O", "Li", "O", "Li", "Li", "O", "Li", "O", "Li", "Li", "O", "O", "Ga", "Ga", "O", "O", "Ga", "O", "Ga", "O", "O", "Ga", "O", "O", "O", "Ga", "Ga", "O", "Ga", "Ga", "Ga", "Ga", "Ga", "O", "O", "O", "O", "O", "O", "Ga", "Ga", "Ga", "Ga", "O", "O", "O", "O", "O", "O", "Ga", "Ga", "Ga", "Ga", "O", "O", "O", "O", "O", "O", "Ga", "Ga", "Ga", "Ga", "O", "O", "O", "O", "O", "O", "Ga", "Ga", "Ga", "Ga", "O", "O", "O", "O", "O", "O", "Ga", "Ga", "Ga", "Ga", "O", "O", "O", "O", "O", "O", "Ga", "Ga", "Ga", "Ga", "O", "O", "O", "O", "O", "O", "Ga", "Ga", "Ga", "Ga", "O", "O", "O", "O", "O", "O", "Ga", "Ga", "Ga", "Ga", "O", "O", "O", "O", "O", "O", "Ga", "Ga", "O", "O", "Ga", "O", "Ga", "O", "O", "O", "Ga", "Ga", "Ga", "Ga", "O", "O", "O", "O", "O", "O", "Li", "Li", "Li", "Li", "Ga", "O", "O", "O", "Ga", "O", "Li", "Li", "Li", "O", "Li", "Li", "O", "Li", "O", "O", "Li", "Li", "Li", "Li", "Ga", "Li", "Li", "Li", "Li", "Li", "Li", "Li", "Li", "Li", "Li", "Li", "Li", "Li", "Li", "Li", "Li", "Li", "Li"], "cartesian_positions_angstrom": [[6.886, 10.136, -13.75], [1.052, 1.853, -13.885], [2.665, 8.366, -13.077], [1.071, 6.112, -13.61], [4.22, 6.061, -13.405], [4.057, 10.61, -12.995], [5.669, 3.871, -12.547], [5.64, 5.78, -12.227], [2.485, 3.484, -12.18], [1.029, 2.302, -12.122], [5.749, 7.801, -12.042], [2.366, 0.781, -11.689], [7.992, 10.574, -11.205], [5.563, 0.942, -11.681], [4.009, 11.306, -11.102], [3.776, 8.867, -10.505], [3.96, 0.12, -10.847], [5.718, 10.441, -10.927], [4.157, 5.749, -10.729], [2.7, 4.464, -10.63], [1.15, 5.63, -10.78], [5.658, 8.66, -10.319], [1.12, 2.54, -10.316], [7.479, 8.343, -9.722], [5.862, 1.466, -9.19], [3.27, 7.088, -9.46], [3.59, 11.514, -9.305], [4.063, 0.897, -9.215], [5.841, 5.839, -9.239], [8.309, 10.007, -9.211], [5.171, 7.54, -8.977], [2.628, 2.024, -9.099], [2.932, 3.884, -8.969], [4.412, 11.787, -7.68], [1.483, 3.842, -7.689], [5.783, 4.92, -7.663], [4.232, -0.02, -7.606], [7.026, 8.084, -7.692], [4.152, 4.053, -7.616], [2.83, 7.149, -7.63], [1.33, 1.818, -7.558], [4.435, 8.054, -7.37], [7.407, 9.997, -7.493], [4.386, 10.812, -6.084], [4.321, 1.054, -6.074], [2.966, 4.087, -6.006], [5.731, 7.842, -5.995], [2.782, 9.928, -6.056], [5.93, 1.945, -6.113], [5.98, 9.858, -6.085], [2.752, 2.079, -6.136], [2.791, 6.018, -6.166], [5.835, 5.897, -6.117], [5.802, 4.873, -4.557], [2.89, 7.029, -4.557], [7.328, 10.013, -4.557], [1.364, 1.888, -4.557], [4.192, 3.996, -4.557], [4.5, 7.906, -4.557], [1.58, 3.888, -4.557], [7.111, 8.013, -4.557], [4.309, 0.045, -4.557], [4.382, 11.857, -4.557], [4.339, 10.824, -3.038], [4.352, 1.078, -3.038], [2.982, 4.062, -3.038], [5.709, 7.839, -3.038], [2.729, 9.947, -3.038], [5.962, 1.955, -3.038], [5.926, 9.839, -3.038], [2.766, 2.062, -3.038], [2.847, 5.996, -3.038], [5.844, 5.906, -3.038], [5.802, 4.873, -1.519], [2.89, 7.029, -1.519], [7.328, 10.013, -1.519], [1.364, 1.888, -1.519], [4.192, 3.996, -1.519], [4.5, 7.906, -1.519], [1.58, 3.888, -1.519], [7.111, 8.013, -1.519], [4.309, 0.045, -1.519], [4.382, 11.857, -1.519], [4.339, 10.824, 0.0], [4.352, 1.078, 0.0], [2.982, 4.062, 0.0], [5.709, 7.839, 0.0], [2.729, 9.947, 0.0], [5.962, 1.955, 0.0], [5.926, 9.839, 0.0], [2.766, 2.062, 0.0], [2.847, 5.996, 0.0], [5.844, 5.906, 0.0], [5.802, 4.873, 1.519], [2.89, 7.029, 1.519], [7.328, 10.013, 1.519], [1.364, 1.888, 1.519], [4.192, 3.996, 1.519], [4.5, 7.906, 1.519], [1.58, 3.888, 1.519], [7.111, 8.013, 1.519], [4.309, 0.045, 1.519], [4.382, 11.857, 1.519], [4.339, 10.824, 3.038], [4.352, 1.078, 3.038], [2.982, 4.062, 3.038], [5.709, 7.839, 3.038], [2.729, 9.947, 3.038], [5.962, 1.955, 3.038], [5.926, 9.839, 3.038], [2.766, 2.062, 3.038], [2.847, 5.996, 3.038], [5.844, 5.906, 3.038], [5.802, 4.873, 4.557], [2.89, 7.029, 4.557], [7.328, 10.013, 4.557], [1.364, 1.888, 4.557], [4.192, 3.996, 4.557], [4.5, 7.906, 4.557], [1.58, 3.888, 4.557], [7.111, 8.013, 4.557], [4.309, 0.045, 4.557], [4.382, 11.857, 4.557], [4.319, 10.814, 6.056], [4.362, 1.054, 6.087], [3.004, 4.051, 6.027], [5.682, 7.845, 6.038], [2.706, 9.934, 6.142], [5.955, 1.966, 6.095], [5.908, 9.821, 6.158], [2.784, 2.058, 6.119], [2.838, 5.972, 6.068], [5.877, 5.934, 6.092], [1.379, 1.941, 7.553], [7.303, 9.983, 7.655], [4.294, 3.995, 7.537], [4.421, 7.908, 7.581], [2.845, 6.932, 7.599], [4.363, 11.894, 7.577], [5.874, 4.942, 7.628], [4.342, 0.026, 7.664], [1.641, 3.916, 7.648], [7.106, 7.996, 7.75], [3.164, 4.081, 9.01], [5.572, 7.818, 9.062], [4.355, 10.881, 9.067], [4.427, 1.076, 9.148], [5.976, 2.113, 9.144], [2.84, 2.106, 9.11], [2.832, 5.975, 9.173], [5.926, 9.825, 9.23], [5.813, 5.865, 9.224], [2.745, 9.889, 9.282], [2.842, 7.912, 10.001], [4.278, 6.008, 10.35], [5.79, 4.079, 10.337], [7.212, 5.97, 10.458], [1.489, 1.85, 10.597], [4.444, 11.869, 10.608], [4.604, 7.864, 10.695], [3.985, 4.07, 10.774], [7.443, 10.252, 10.853], [4.455, 0.311, 10.844], [4.593, 9.748, 11.134], [4.266, 2.275, 11.522], [5.8, 11.873, 11.909], [1.793, 7.378, 11.536], [2.503, 4.007, 11.854], [5.985, 8.087, 11.975], [6.641, 4.764, 12.019], [0.214, 0.028, 11.958], [6.093, 10.006, 12.186], [3.051, 10.032, 12.188], [3.313, 8.104, 12.197], [4.868, 4.966, 12.569], [6.606, 3.105, 13.189], [4.56, 10.112, 13.436], [7.422, 6.211, 13.127], [7.506, 9.997, 13.461], [3.663, 1.625, 14.521], [5.379, 2.922, 16.45], [6.155, 10.893, 16.031], [6.178, 8.076, 15.204], [5.953, 5.46, 15.346], [0.762, 0.666, 15.174], [3.224, 9.821, 16.513], [3.246, 7.2, 15.054], [3.015, 4.541, 15.097], [2.486, 2.542, 17.122], [4.821, 12.104, 18.223], [4.822, 7.512, 17.674], [4.077, 4.969, 18.524], [4.849, 0.508, 17.801], [6.207, 9.527, 18.812], [7.773, 7.36, 17.84], [6.979, 4.804, 17.962]]}, "structure_relaxed_in_r2scan": {"lattice_angstrom": [[5.808, 0.0, 0.0], [2.884, 11.902, 0.0], [-0.58, -3.504, 33.48]], "species": ["Ga", "Li", "Ga", "Li", "Li", "Li", "Li", "O", "Li", "O", "Li", "Li", "Li", "Li", "O", "Li", "O", "Li", "Li", "O", "Li", "O", "Li", "Li", "O", "O", "Ga", "Ga", "O", "O", "Ga", "O", "Ga", "O", "O", "Ga", "O", "O", "O", "Ga", "Ga", "O", "Ga", "Ga", "Ga", "Ga", "Ga", "O", "O", "O", "O", "O", "O", "Ga", "Ga", "Ga", "Ga", "O", "O", "O", "O", "O", "O", "Ga", "Ga", "Ga", "Ga", "O", "O", "O", "O", "O", "O", "Ga", "Ga", "Ga", "Ga", "O", "O", "O", "O", "O", "O", "Ga", "Ga", "Ga", "Ga", "O", "O", "O", "O", "O", "O", "Ga", "Ga", "Ga", "Ga", "O", "O", "O", "O", "O", "O", "Ga", "Ga", "Ga", "Ga", "O", "O", "O", "O", "O", "O", "Ga", "Ga", "Ga", "Ga", "O", "O", "O", "O", "O", "O", "Ga", "Ga", "Ga", "Ga", "O", "O", "O", "O", "O", "O", "Ga", "Ga", "O", "O", "Ga", "O", "Ga", "O", "O", "O", "Ga", "Ga", "Ga", "Ga", "O", "O", "O", "O", "O", "O", "Li", "Li", "Li", "Li", "Ga", "O", "O", "O", "Ga", "O", "Li", "Li", "Li", "O", "Li", "Li", "O", "Li", "O", "O", "Li", "Li", "Li", "Li", "Ga", "Li", "Li", "Li", "Li", "Li", "Li", "Li", "Li", "Li", "Li", "Li", "Li", "Li", "Li", "Li", "Li", "Li", "Li"], "cartesian_positions_angstrom": [[6.834, 10.209, -13.844], [1.01, 1.773, -13.937], [2.615, 8.327, -13.06], [1.002, 6.058, -13.642], [4.199, 5.984, -13.471], [4.08, 10.616, -13.106], [5.677, 3.845, -12.582], [5.57, 5.747, -12.222], [2.477, 3.459, -12.309], [1.038, 2.257, -12.159], [5.684, 7.744, -12.065], [2.354, 0.744, -11.784], [7.993, 10.65, -11.352], [5.48, 1.049, -11.758], [4.04, 11.211, -11.1], [3.825, 9.118, -10.682], [3.969, 0.158, -10.85], [5.779, 10.436, -10.944], [3.98, 5.733, -10.913], [2.584, 4.384, -10.67], [1.068, 5.594, -10.815], [5.619, 8.654, -10.327], [1.212, 2.572, -10.374], [7.485, 8.304, -9.809], [5.889, 1.476, -9.21], [3.199, 6.958, -9.449], [3.585, 11.513, -9.333], [4.072, 0.923, -9.216], [5.889, 5.877, -9.213], [8.303, 10.004, -9.216], [5.033, 7.503, -9.074], [2.656, 2.063, -9.05], [2.926, 3.944, -8.978], [4.409, 11.79, -7.693], [1.502, 3.864, -7.645], [5.794, 4.944, -7.663], [4.235, -0.025, -7.612], [7.046, 8.095, -7.612], [4.163, 4.068, -7.617], [2.793, 7.092, -7.623], [1.329, 1.829, -7.583], [4.409, 8.013, -7.402], [7.43, 9.986, -7.507], [4.391, 10.824, -6.109], [4.325, 1.047, -6.096], [2.97, 4.077, -6.033], [5.725, 7.852, -6.048], [2.78, 9.964, -6.035], [5.942, 1.924, -6.102], [5.972, 9.864, -6.057], [2.753, 2.071, -6.1], [2.79, 5.998, -6.12], [5.823, 5.905, -6.092], [5.802, 4.873, -4.557], [2.89, 7.029, -4.557], [7.328, 10.013, -4.557], [1.364, 1.888, -4.557], [4.192, 3.996, -4.557], [4.5, 7.906, -4.557], [1.58, 3.888, -4.557], [7.111, 8.013, -4.557], [4.309, 0.045, -4.557], [4.382, 11.857, -4.557], [4.339, 10.824, -3.038], [4.352, 1.078, -3.038], [2.982, 4.062, -3.038], [5.709, 7.839, -3.038], [2.729, 9.947, -3.038], [5.962, 1.955, -3.038], [5.926, 9.839, -3.038], [2.766, 2.062, -3.038], [2.847, 5.996, -3.038], [5.844, 5.906, -3.038], [5.802, 4.873, -1.519], [2.89, 7.029, -1.519], [7.328, 10.013, -1.519], [1.364, 1.888, -1.519], [4.192, 3.996, -1.519], [4.5, 7.906, -1.519], [1.58, 3.888, -1.519], [7.111, 8.013, -1.519], [4.309, 0.045, -1.519], [4.382, 11.857, -1.519], [4.339, 10.824, 0.0], [4.352, 1.078, 0.0], [2.982, 4.062, 0.0], [5.709, 7.839, 0.0], [2.729, 9.947, 0.0], [5.962, 1.955, 0.0], [5.926, 9.839, 0.0], [2.766, 2.062, 0.0], [2.847, 5.996, 0.0], [5.844, 5.906, 0.0], [5.802, 4.873, 1.519], [2.89, 7.029, 1.519], [7.328, 10.013, 1.519], [1.364, 1.888, 1.519], [4.192, 3.996, 1.519], [4.5, 7.906, 1.519], [1.58, 3.888, 1.519], [7.111, 8.013, 1.519], [4.309, 0.045, 1.519], [4.382, 11.857, 1.519], [4.339, 10.824, 3.038], [4.352, 1.078, 3.038], [2.982, 4.062, 3.038], [5.709, 7.839, 3.038], [2.729, 9.947, 3.038], [5.962, 1.955, 3.038], [5.926, 9.839, 3.038], [2.766, 2.062, 3.038], [2.847, 5.996, 3.038], [5.844, 5.906, 3.038], [5.802, 4.873, 4.557], [2.89, 7.029, 4.557], [7.328, 10.013, 4.557], [1.364, 1.888, 4.557], [4.192, 3.996, 4.557], [4.5, 7.906, 4.557], [1.58, 3.888, 4.557], [7.111, 8.013, 4.557], [4.309, 0.045, 4.557], [4.382, 11.857, 4.557], [4.328, 10.82, 6.071], [4.355, 1.067, 6.094], [3.01, 4.045, 6.058], [5.684, 7.842, 6.118], [2.712, 9.957, 6.095], [5.952, 1.965, 6.051], [5.908, 9.822, 6.112], [2.777, 2.066, 6.064], [2.858, 5.964, 6.044], [5.874, 5.926, 6.084], [1.349, 1.952, 7.557], [7.323, 10.004, 7.64], [4.31, 4.003, 7.519], [4.48, 7.849, 7.678], [2.885, 6.891, 7.6], [4.382, 11.93, 7.538], [5.891, 4.96, 7.659], [4.316, 0.037, 7.623], [1.637, 3.903, 7.588], [7.149, 8.003, 7.651], [3.21, 4.026, 9.029], [5.765, 7.85, 9.243], [4.359, 10.99, 9.086], [4.391, 1.017, 9.175], [5.942, 2.041, 9.076], [2.825, 2.1, 9.076], [2.824, 5.892, 9.136], [5.897, 9.903, 9.155], [5.843, 5.844, 9.252], [2.762, 10.034, 9.162], [3.026, 8.212, 9.631], [4.262, 6.023, 10.307], [5.824, 4.235, 10.503], [7.278, 6.152, 10.479], [1.412, 1.922, 10.606], [4.41, 11.93, 10.647], [4.486, 7.849, 10.694], [3.984, 4.059, 10.774], [7.312, 10.026, 10.815], [4.392, 0.229, 10.823], [4.491, 9.704, 11.167], [4.271, 2.288, 11.604], [5.782, 11.817, 11.925], [1.43, 8.053, 10.579], [2.502, 4.145, 11.888], [5.932, 8.02, 11.988], [6.643, 5.007, 12.021], [0.12, -0.075, 11.922], [5.973, 9.977, 12.23], [2.93, 9.947, 12.137], [2.956, 8.016, 11.964], [4.896, 5.136, 12.728], [6.59, 3.172, 13.302], [4.437, 9.988, 13.414], [7.39, 5.989, 13.566], [7.423, 10.002, 13.446], [3.717, 1.458, 14.665], [5.488, 2.722, 16.564], [6.0, 10.64, 16.08], [6.408, 7.91, 15.137], [5.735, 5.331, 15.642], [0.836, 0.676, 15.163], [3.107, 9.88, 16.44], [3.433, 7.179, 14.861], [2.986, 4.336, 15.214], [2.613, 2.528, 17.347], [4.703, 12.067, 18.099], [4.893, 7.716, 17.542], [4.239, 5.002, 18.427], [4.677, 0.342, 17.834], [6.275, 9.534, 18.878], [7.884, 7.445, 17.686], [7.12, 4.838, 17.916]]}}], "notes_on_the_results": {"notes": ["in cells 1 and 2 one or more of the contact's atoms have at least four O neighbours, as in their oxide, which the mixed layer's thickness can miss; the barrier is that of this reacted interface", "in cell 1 the two interfaces together hold much more O than the semiconductor's formula gives, as the search could add and remove atoms; a real contact with less O to draw on could have another barrier", "at electron barriers under 0.31 eV the Fermi level is inside r²SCAN's own conduction band, whose electrons may hold the barrier up", "in all of its cells the two crystals have mixed, so the interface isn't abrupt: the barrier there is that of the mixed layer found, and not of the contact's own crystal and face, and the interface energy includes the heat of that reaction, as far as this thin cell and short search let it go", "the search could add or remove atoms at the chemical potentials given, as if from a reservoir, and the interface energy includes what that gained; had the two crystals been their only source, with pure elements left over, the same cells would give −2.71 J/m², or less if those elements reacted in turn", "in cells 1 and 2 the thin contact has sheared, changed its structure or lost its order, as most atoms in its middle have left its crystal's sites, and the interface energy includes what that gained", "the valence edge is the highest level on the k-mesh, without spin–orbit coupling, so the gap and the hole barrier may be a little over this method's converged values"]}, "run_times": ["structure search with the learned potential PET-MAD, 3 runs (194 to 207 atoms): 806 to 900 s each on 16 vCPUs (AMD EPYC).", "r²SCAN relaxation, 2 runs (196 to 207 atoms): 1,125 to 1,634 s each on 16 vCPUs (Intel Xeon).", "r²SCAN single point (207 atoms): 1,014 s on 16 vCPUs (Intel Xeon).", "r²SCAN single point (196 atoms): 239 s on 16 vCPUs (Intel Xeon)."]}